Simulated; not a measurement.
{"formula": "Ag6MnF12", "space_group": "R-3", "property": "magnetic ground state among collinear orders", "method": {"name": "r²SCAN", "program": "dft", "known_error": "On oxides and halides that come out as metals without a U in our tests, it told rightly whether a magnet has a net moment or is an antiferromagnet in 25 of 44, and gave moments to 32 of 38 that have no magnetic order. Its competing phases and elements may have used any of our builds. Put on one zero, their energies agreed within 0.13 meV per atom in nine of ten, but about one magnetic run in fifty ended in another state."}, "notes": ["The moments are spins alone, and a site's is that within a sphere whose radius is about 0.4 of its atom's shortest bond.", "A label such as F1 counts that element's sites, in the structure's order.", "The polarisation is averaged over about 0.1 eV.", "Without a U, r²SCAN can turn an insulating oxide or halide with moments into a metal.", "r²SCAN can give a metal moments that are too large, or that the real one lacks, and can choose the wrong order."], "caution": "Some of these results are doubtful; see the notes after them.", "values": {"magnetic_order": "ferromagnetic", "kind_of_order_is_decided_in_this_method": true, "net_moment_μB_per_formula_unit": 1.0, "magnetisation_T": 0.042, "site_moments_μB": {"Ag": -0.22, "Mn": 2.51, "F1": -0.09}, "spin_polarisation_at_fermi_level_percent": 100, "whole_band_gap_of_the_insulating_spin_eV": 1.99}, "structure": {"cell": {"a": 10.011, "c": 9.545}, "sites": [["Ag", "18f", 0.0435, 0.2477, 0.6528], ["Mn", "3a", 0, 0, 0], ["F", "18f", 0.0225, 0.2341, 0.3998], ["F", "18f", 0.0561, 0.1703, 0.8921]], "relaxed_in": "r²SCAN", "starting_structure": "a calculated one from the Alexandria database"}, "ground_state": {"method": "r²SCAN", "program": "dft", "energy_above_hull_meV_per_atom": 7}, "notes_on_the_results": {"notes": ["By their coarse meshes of k-points, the list's energies can be several meV off.", "The pairs that F bridges at over 140° are Ag–F–Mn at 4.03 Å (142°), all opposed.", "This is the lowest state found from 27 collinear starts. The list's distances and energies, per Mn, are from rougher runs with fewer k-points, on the structure relaxed from parallel spins. With the full k-points, and relaxed only where that promised a gain, the best other state lies 40 meV per Mn higher. The list leaves out further states, from +13.3 up.", "The ground state's Fermi level lies about 0.3 eV below a gap of about 1.1 eV, with 2 holes between them for every 19 atoms. It is a half-metal, with its gap in the minority spin."]}}